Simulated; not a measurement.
{"formula": "Cu6InAl", "space_group": "Pmm2", "property": "orbital make-up of the electronic states", "method": {"name": "r²SCAN, with Löwdin's projections of the states", "program": "our DFT code", "known_error": "In our tests on 61 crystals, our DFT code and VASP agreed within 0.05 eV on a centre and 1 point on a share nine times in ten, but another choice of orbitals often changes a share by 10 to 60% of itself, and typically moves a centre by 0.1 eV, or by 0.3 for an early metal's d and 0.7 for a metal's p."}, "notes": ["Our DFT code projects the states on free atoms' orbitals, made orthogonal by Löwdin's method, and our own script averages over energy, so counts and shares are approximate.", "A shell's centre is the mean energy of the middle 80% of its filled states, over all its element's atoms, and its marks are the means around their 10% and 90% points. Its count includes its share of the bonds, so a formally empty shell has one too.", "Energies are from the Fermi level, and states are counted down to −12 eV, or −17 for In 5s, In 5p and Al 3p. A shell may have gaps between its marks, so its centre is a mean and needn't be a level. Weight in a distant band can pull a mark far out, and the centre too.", "Densities of states are of both spins, and are converged to about 5%, except beside narrow peaks and in dips. Those at the Fermi level are averaged over about 0.1 eV, so beside a steep edge they take in its tail.", "The rest of the states lies in shells that aren't named, such as most elements' outer s, or in no orbital, as between the atoms. Most metals' empty p shells aren't projected on, so their neighbours' counts and shares take in part of that weight.", "These states are calculated without spin–orbit coupling, which would split In 5p."], "structure": {"cell": {"a": 4.258, "b": 5.348, "c": 4.55}, "sites": [["Cu", "1a", 0, 0, 0], ["Cu", "1d", 0.5, 0.5, 0.3672], ["Cu", "2g", 0, 0.236, 0.5007], ["Cu", "2h", 0.5, 0.2352, 0.8291], ["In", "1b", 0, 0.5, 1], ["Al", "1c", 0.5, 0, 0.3315]], "relaxed_in": "r²SCAN", "starting_structure": "a calculated one from the Alexandria database"}, "values": {"filled_shells": {"Cu 3d": {"electrons_per_atom": 9.8, "centre_eV": -3.36, "lower_mark_eV": -4.6, "upper_mark_eV": -2.3}, "In 5s": {"electrons_per_atom": 1.3, "centre_eV": -6.64, "lower_mark_eV": -9.5, "upper_mark_eV": -1.4}, "In 5p": {"electrons_per_atom": 2.8, "centre_eV": -3.86, "lower_mark_eV": -7.4, "upper_mark_eV": -0.6}, "Al 3p": {"electrons_per_atom": 2.8, "centre_eV": -3.82, "lower_mark_eV": -7.3, "upper_mark_eV": -0.6}}, "states_at_the_fermi_level_per_eV_per_atom": 0.31, "mean_states_per_eV_per_atom_in_ranges_from_the_fermi_level": {"−1.5 to 0 eV": 0.33, "−0.3 to 0 eV": 0.31, "0 to 0.3 eV": 0.31, "0 to 1.5 eV": 0.24}, "shares_at_the_fermi_level_percent": {"Cu 3d": 25, "Al 3p": 19, "In 5p": 18, "In 5s": 4, "the rest": 33}, "states_at_the_fermi_level_per_eV_per_atom_of_its_element": {"Cu 3d": 0.1, "In 5s": 0.1, "In 5p": 0.45, "Al 3p": 0.47}}, "ground_state": {"method": "r²SCAN", "program": "our DFT code", "energy_above_hull_meV_per_atom": 29, "magnetic_order": "none"}, "notes_on_the_results": {"notes": ["Within 1.5 eV of the Fermi level the density of states, per eV and atom and averaged over about 0.1 eV, is highest (0.42) at −1.40 eV. Within 1.5 eV of the Fermi level it is lowest (0.19) at the upper end of that range."]}, "run_times": {"this_property": ["Our DFT code, r²SCAN single point with density of states (8 atoms, 448 k-points, 2,880-point k-mesh for the density of states): 40 s on 16 vCPUs (AMD EPYC)."]}}